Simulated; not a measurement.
{"formula": "Y5IrAu4", "space_group": "P4/mmm", "property": "electric field gradients and quadrupole couplings", "method": {"name": "r²SCAN", "program": "dft", "known_error": "In our tests on 74 crystals, 83 quadrupole couplings of various elements lay typically 10% from the measured ones, and within 25% four times in five, though small ones can be far off."}, "notes": ["Spin–orbit coupling is left out, which can move the gradients at and beside Ir and Au. In our tests it moved some heavy elements' by next to nothing, and Bi's in Bi₂Se₃ by over half."], "caution": "Some of these results are doubtful; see the notes after them.", "values": {"sites": null}, "structure": {"cell": {"a": 3.533, "c": 17.939}, "sites": [["Y", "1a", 0, 0, 0], ["Y", "2g", 0, 0, 0.2039], ["Y", "2g", 0, 0, 0.4082], ["Ir", "1d", 0.5, 0.5, 0.5], ["Au", "2h", 0.5, 0.5, 0.1007], ["Au", "2h", 0.5, 0.5, 0.3044]], "relaxed_in": "r²SCAN", "starting_structure": "a calculated one from the Alexandria database"}, "ground_state": {"method": "r²SCAN", "program": "dft", "energy_above_hull_meV_per_atom": 35, "magnetic_order": "none"}, "notes_on_the_results": {"notes": ["The gradients are for atoms at rest. Vzz is the tensor's principal value of largest size, in 10²¹ V/m², and η its asymmetry. C_Q is the size of eQVzz/h, for ¹⁹⁷Au, which has spin 3/2 and Q = +547 mb (Stone, IAEA, INDC(NDS)-0833, 2021). A site's number counts its element's sites in the structure's order. None is given as a value, since a gradient at Au didn't settle.", "At Au1, Vzz = −0.86 along c and η = 0, so ¹⁹⁷Au has C_Q = 11.4 MHz and its NQR line at 5.68 MHz.", "The gradient at Au2 didn't settle, since its Vzz of about −0.07 changes by 0.19 on a coarser mesh of k-points.", "By Löwdin's projections, Au1's d orbitals hold 9.60 electrons, and dxy + dx²−y² − (dxz + dyz)/2 − dz² is +0.01, with z along the axis of Vzz. These counts move charge from anions to cations, so they compare only between sites with like neighbours, and to about 0.03 electron. A positive imbalance makes Vzz more positive, but uneven p orbitals, which aren't counted, often outweigh it.", "Vzz at other sites: Y1 −0.26, Y2 −1.34, Y3 +0.93, Ir −0.66. Vzz at Y1 is unsure, since it changes much with the k-points.", "At another element's site that isn't called unsure, a coarser mesh of k-points may change the gradient by up to a quarter, or by 0.04 × 10²¹ V/m² where it is small."]}, "run_times": {"this_property": ["r²SCAN single point with electric field gradients, 2 runs (10 atoms, 800 eV cutoff): 30 s (900 k-points) and 53 s (1,734 k-points) on 16 vCPUs (AMD EPYC).", "r²SCAN single point (10 atoms, 392 k-points): 32 s on 4 vCPUs (AMD EPYC).", "Together these used 24 vCPU-minutes."]}}